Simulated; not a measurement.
{"formula": "Mn3PtN", "space_group": "Pm-3m", "property": "Bader charges", "method": {"name": "r²SCAN, with Bader's analysis of the density", "program": "our DFT code", "known_error": "In our tests on over 100 crystals, our DFT code's and VASP's mean charges of an element differed by 0.01 e in the median, and by about 0.3 e at most, in perchlorates, where our DFT code's match a calculation with all the electrons."}, "notes": ["A Bader charge is not an oxidation state: in a salt it's usually smaller, and in an alloy it also counts how the atoms share the space.", "Our own script averages the atoms' charges, and gives any maximum of the density on a bond between two like atoms of a non-metal or metalloid to those atoms.", "Electrons between the atoms, as in an electride, count as an atom's unless the density has a maximum there.", "The values leave out spin–orbit coupling.", "The remaining notes are on the crystal's structure and ground state.", "r²SCAN can give a metal moments that are too large, or that the real one lacks, and can choose the wrong order.", "r²SCAN's large moments on Mn made several metals' volumes over 5% too large in our tests."], "caution": "The crystal's structure or ground state is in some doubt; see the notes after the results.", "values": {"mean_charges_e": {"Mn": 1.05, "Pt": -1.53, "N": -1.63}, "mean_basin_volumes_Å3": {"Mn": 10.1, "Pt": 23.5, "N": 9.7}}, "structure": {"cell": {"a": 3.99}, "sites": [["Mn", "3c", 0, 0.5, 0.5], ["Pt", "1a", 0, 0, 0], ["N", "1b", 0.5, 0.5, 0.5]], "relaxed_in": "r²SCAN", "starting_structure": "a measured one from the Crystallography Open Database"}, "ground_state": {"method": "r²SCAN", "program": "our DFT code", "energy_above_hull_meV_per_atom": 0, "magnetic_order": "antiferromagnetic"}, "notes_on_the_results": {"notes": ["The remaining notes are on the crystal's structure and ground state.", "In its magnetic order, a distortion strains the crystal by up to 2.1% and shifts atoms by up to 0.03 Å, which is averaged out in the structure that is given."]}, "run_times": {"this_property": ["Our DFT code, r²SCAN single point with Bader charges (10 atoms, 720 k-points, spin-polarised): 37 s on 4 vCPUs (AMD EPYC)."]}}